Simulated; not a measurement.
{"formula": "Ni2B", "space_group": "Pnma", "property": "optical response and colour of a metal", "method": {"name": "r²SCAN", "program": "dft", "known_error": "In our tests on 21 metals, its reflectance near 633 nm missed the measured one by 4 percentage points in the median, but by 19 to 28 in copper, TiN and AuAl₂, and in an earlier test by 38 in VN."}, "notes": ["The spectrum is that of independent particles, without local fields or spin–orbit coupling. The free electrons' damping isn't calculated, but taken as 0.1 eV. The transitions between bands are smeared by 0.1 eV, and their lifetimes, which would smooth peaks and dips, are left out.", "A reflectance is a flat surface's at normal incidence, and the colour is that of its mirror reflection in daylight. They and ε are means over polarisations. The film is free-standing and has that mean ε, and the sunlight is AM1.5G. The sphere is far smaller than the wavelength, and a value for a range is a mean over photon energy.", "The lowest plasmon is taken as the first energy at which ε₁ rises through zero with an ε₂ under 2, or under 5 if that zero is sharp. The strongest peak of energy loss can lie far higher. Over 8 eV ε₁ often grazes zero, so the plasmon can be many eV wide, and another zero could have counted. Its energy hasn't been tested against measurement."], "values": {"unscreened_plasma_energy_of_free_electrons_eV": 3.9, "least_unscreened_plasma_energy_over_polarisations_eV": 3.49, "polarisation_of_plasmon_and_onset": "along b", "lowest_plasmon_eV": 9.75, "interband_onset_eV": null, "reflectance_percent": {"450 nm": 49, "550 nm": 54, "633 nm": 59, "650 nm": 58}, "permittivity_at_633_nm": {"ε1": -2.4, "ε2": 25}, "interband_ε2": {"0.5 eV": 95, "0.75 eV": 52, "1 eV": 31, "1.25 eV": 24, "1.5 eV": 22, "2 eV": 24, "3 eV": 15, "5 eV": 9.4}, "plasmonic_quality_−ε1/ε2_at_633_nm": 0.1, "colour_CIELAB": {"L*": 79, "a*": 4, "b*": 6, "C*": 7}, "sunlight_absorbed_by_an_opaque_piece_percent": 41, "daylight_through_a_10_nm_film_percent": 25, "width_of_hyperbolic_range_eV": 0.0, "absorption_of_a_small_sphere_in_water_um2_per_um3": {"400 to 700 nm": 15, "700 to 1350 nm": 5.5}, "mean_interband_ε2_from_800_to_2500_nm": 39}, "structure": {"cell": {"a": 5.203, "b": 3.205, "c": 6.234}, "sites": [["Ni", "4c", 0.0266, 0.25, 0.1685], ["Ni", "4c", 0.1476, 0.25, 0.5654], ["B", "4c", 0.2542, 0.25, 0.8774]], "relaxed_in": "r²SCAN", "starting_structure": "a calculated one from the Alexandria database"}, "ground_state": {"method": "r²SCAN", "program": "dft", "energy_above_hull_meV_per_atom": 27, "magnetic_order": "none"}, "notes_on_the_results": {"notes": ["The free electrons' plasma energy is 3.90 eV (3.5 along a, 4.2 along b and 3.9 along c). The plasmon is given for light polarised along b, where the crystal conducts best. That polarisation's ε₁ first rises through zero at 1.21 eV, but with an ε₂ of 21 that is too damped to count as a plasmon. The lowest zero that is sharp, or has little loss, is the plasmon at 9.75 eV.", "For light polarised along b, the ε₂ of the transitions between bands is already over 1 at 0.3 eV, the lowest energy that is looked at, so no onset is given. A clear window, in which it stays under 1 just above the plasmon, is looked for only where the plasmon lies under 5 eV.", "At 633 nm, by axis, ε is −5.9 + 23i along a, −3.1 + 28i along b and 1.7 + 24i along c. Depending on the polarisation, it reflects 61% along a, 61% along b and 55% along c, a contrast of 6 points.", "The absorption of a small sphere of it in water has no strong, clear peak between 0.5 and 5 eV, but rises to 48 μm² per μm³ by 5 eV. The sphere's plasmon needs ε₁ near −3.5 and a small ε₂.", "From 4.98 eV to 5.86 eV, ε₁ is negative for one polarisation and positive for another, and that is the widest of several such stretches. But to count as hyperbolic it has to be larger in size than ε₂ in both, and no such range is 0.05 eV wide. Within that stretch it comes nearest at 5.71 eV, where ε is 1.3 + 9.6i along a, −0.46 + 8.6i along b and −1.2 + 9.1i along c.", "The remaining notes are on the crystal's structure and ground state.", "The crystal lies 27 meV per atom above another structure of this formula, a measured one (COD 1511265) in space group I4/mcm."]}, "run_times": {"this_property": ["r²SCAN single point with independent-particle optics (12 atoms, 540 k-points, 270-point k-mesh for the optics, 158 bands, k·p interpolation between the k-points): 2.0 min on 4 vCPUs (AMD EPYC)."]}}